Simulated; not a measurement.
{"series": "surface segregation, as the face changes (dopant: Zn; its sublattice: cation sites; crystal: GaN; cover: H)", "what_changes": "the face", "about": "These values are gathered from the members' own records, and the series may have further members that aren't given here. A pair of members is compared in the methods that have both. The methods disagree on it if two put it in opposite orders, each by more than any stated margin, and it's otherwise too close to tell if one is within that margin. Signs are counted likewise. A percentage is null where the mean size is within the margin. Agreement between methods doesn't show that they're right.", "quantities": [{"quantity": "the segregation energy from a deep layer to the lowest site in the outermost layer of the atoms that it replaces, with any cover left in place, in eV", "methods_and_checks": ["Plane-wave PAW DFT on slabs in the DFT code, with no zero-point terms. The structures were relaxed with r²SCAN+rVV10, and any other method is a single point on those. This sort of step missed our check against measurements. Against 6 measured segregation enthalpies on Si(001) and Ge(001), r²SCAN+rVV10 was off by 0.29 eV on average (53% of their mean size), and too low in 4. On the same structures the error was 0.30 eV (53%) in HSE06-D3(BJ), 0.26 eV (47%) in rev-vdW-DF2, 0.28 eV (51%) in RPBE. Of 9 differences over 0.3 eV between those cases, r²SCAN+rVV10 had the right sign in 8, and was off by 0.39 eV (72%) on average. The references are all one laboratory's, from growth that may not have reached equilibrium, and no compound was checked. RPBE has no dispersion term, so can put a state that dispersion binds, as it does a large adsorbed molecule, far too high. The methods' agreement is therefore also counted without it. "], "members": [{"member": "(000-1), with one top atom in four uncovered", "note": "Its own record lists a doubt.", "r²SCAN+rVV10": -0.55, "HSE06-D3(BJ)": -1.03, "rev-vdW-DF2": -0.28, "RPBE": -0.27}, {"member": "(0001), with one top atom in four uncovered", "note": "Its own record lists a doubt.", "r²SCAN+rVV10": -0.52, "HSE06-D3(BJ)": -0.59, "rev-vdW-DF2": -0.51, "RPBE": -0.51}, {"member": "(0001)-2×2 with N adatoms", "note": "Its own record lists a doubt.", "r²SCAN+rVV10": -0.85, "HSE06-D3(BJ)": -1.47, "rev-vdW-DF2": -0.44, "RPBE": -0.43}], "agreement": {"margin": 0.03, "all methods but RPBE": {"on_each_member's_sign": {"agree": 3, "disagree": 0}, "on_each_pair's_order": {"agree": 1, "disagree": 2}}, "all methods": {"on_each_member's_sign": {"agree": 3, "disagree": 0}, "on_each_pair's_order": {"agree": 1, "disagree": 2}}, "HSE06-D3(BJ) against r²SCAN+rVV10": {"on_each_member's_sign": {"agree": 3, "disagree": 0}, "on_each_pair's_order": {"agree": 2, "disagree": 0, "too_close_to_tell": 1}, "mean_difference": -0.39, "mean_absolute_difference_as_percent_of_the_mean_size": 60.9, "mean_absolute_difference_in_changes_between_members_as_percent_of_their_mean_size": 166.7}, "rev-vdW-DF2 against r²SCAN+rVV10": {"on_each_member's_sign": {"agree": 3, "disagree": 0}, "on_each_pair's_order": {"agree": 1, "disagree": 1, "too_close_to_tell": 1}, "mean_difference": 0.23, "mean_absolute_difference_as_percent_of_the_mean_size": 35.9, "mean_absolute_difference_in_changes_between_members_as_percent_of_their_mean_size": 121.2}, "RPBE against r²SCAN+rVV10": {"on_each_member's_sign": {"agree": 3, "disagree": 0}, "on_each_pair's_order": {"agree": 1, "disagree": 1, "too_close_to_tell": 1}, "mean_difference": 0.237, "mean_absolute_difference_as_percent_of_the_mean_size": 37.0, "mean_absolute_difference_in_changes_between_members_as_percent_of_their_mean_size": 124.2}}}, {"quantity": "the segregation energy from a deep layer to the lowest site in the second outermost layer of the atoms that it replaces, with any cover left in place, in eV", "methods_and_checks": ["Plane-wave PAW DFT on slabs in the DFT code, with no zero-point terms. The structures were relaxed with r²SCAN+rVV10, and any other method is a single point on those. This sort of step missed our check against measurements. Against 6 measured segregation enthalpies on Si(001) and Ge(001), r²SCAN+rVV10 was off by 0.29 eV on average (53% of their mean size), and too low in 4. On the same structures the error was 0.30 eV (53%) in HSE06-D3(BJ), 0.26 eV (47%) in rev-vdW-DF2, 0.28 eV (51%) in RPBE. Of 9 differences over 0.3 eV between those cases, r²SCAN+rVV10 had the right sign in 8, and was off by 0.39 eV (72%) on average. The references are all one laboratory's, from growth that may not have reached equilibrium, and no compound was checked. RPBE has no dispersion term, so can put a state that dispersion binds, as it does a large adsorbed molecule, far too high. The methods' agreement is therefore also counted without it. "], "members": [{"member": "(000-1), with one top atom in four uncovered", "note": "Its own record lists a doubt.", "r²SCAN+rVV10": -0.11, "HSE06-D3(BJ)": -0.46, "rev-vdW-DF2": 0.01, "RPBE": 0.03}, {"member": "(0001), with one top atom in four uncovered", "note": "Its own record lists a doubt. The program warned of one of its states in HSE06-D3(BJ).", "r²SCAN+rVV10": 0.01, "HSE06-D3(BJ)": 0.01, "rev-vdW-DF2": -0.01, "RPBE": -0.03}, {"member": "(0001)-2×2 with N adatoms", "note": "Its own record lists a doubt.", "r²SCAN+rVV10": -0.41, "HSE06-D3(BJ)": -0.44, "rev-vdW-DF2": -0.41, "RPBE": -0.46}], "agreement": {"margin": 0.03, "all methods but RPBE": {"on_each_member's_sign": {"agree": 1, "disagree": 0, "too_close_to_tell": 2}, "on_each_pair's_order": {"agree": 1, "disagree": 0, "too_close_to_tell": 2}}, "all methods": {"on_each_member's_sign": {"agree": 1, "disagree": 0, "too_close_to_tell": 2}, "on_each_pair's_order": {"agree": 1, "disagree": 1, "too_close_to_tell": 1}}, "HSE06-D3(BJ) against r²SCAN+rVV10": {"on_each_member's_sign": {"agree": 2, "disagree": 0, "too_close_to_tell": 1}, "on_each_pair's_order": {"agree": 2, "disagree": 0, "too_close_to_tell": 1}, "mean_difference": -0.127, "mean_absolute_difference_as_percent_of_the_mean_size": 71.7, "mean_absolute_difference_in_changes_between_members_as_percent_of_their_mean_size": 83.3}, "rev-vdW-DF2 against r²SCAN+rVV10": {"on_each_member's_sign": {"agree": 1, "disagree": 0, "too_close_to_tell": 2}, "on_each_pair's_order": {"agree": 2, "disagree": 0, "too_close_to_tell": 1}, "mean_difference": 0.0333, "mean_absolute_difference_as_percent_of_the_mean_size": 26.4, "mean_absolute_difference_in_changes_between_members_as_percent_of_their_mean_size": 33.3}, "RPBE against r²SCAN+rVV10": {"on_each_member's_sign": {"agree": 1, "disagree": 0, "too_close_to_tell": 2}, "on_each_pair's_order": {"agree": 2, "disagree": 1}, "mean_difference": 0.0167, "mean_absolute_difference_as_percent_of_the_mean_size": 43.4, "mean_absolute_difference_in_changes_between_members_as_percent_of_their_mean_size": 45.2}}}]}